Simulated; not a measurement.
{"formula": "BaCd2Ge2", "space_group": "I4/mmm", "property": "Seebeck coefficient against doping and temperature", "of": {"carriers": "holes"}, "method": {"name": "Boltzmann equation at a constant relaxation time, on HSE06's bands with spin–orbit coupling, as our own script fitted them to its levels and r²SCAN's", "program": "The DFT code and BoltzTraP2 26.3.1", "known_error": "In our tests on five undoped semimetals at 300 K, it had the wrong sign in two, and missed the measured coefficients by 8 to 79 μV/K, while it gave another, Fe₂VAl, a false gap of about 1 eV. In later tests with the DFT code on ScAs and WSi₂, whose bands overlap by over 1 eV, it had the right signs, and missed their small coefficients by up to 7 μV/K. Our only test on a doped crystal whose bands overlap by over 0.1 eV in r²SCAN was Cu₃SbSe₄, which is really a semiconductor, and there it missed measured coefficients by up to 370 μV/K."}, "notes": ["Each mass is that of one parabolic band with as many holes and the same conductivity or Seebeck coefficient. Those are of the holes alone, and count the undoped crystal's own among them.", "The values without an axis are for grains of all orientations side by side.", "While one sign of carrier conducts, the coefficient depends on how the relaxation time changes with energy, and not on its length. The second set of values has scattering in proportion to the density of states, which in doped crystals missed measurements by more, nearly always falling short, and sometimes had the wrong sign. Among undoped semimetals it had the measured sign in CoSi, NbP, NbAs, TaAs and ScAs, but on r²SCAN's bands not in Fe₂VAl.", "Doping only moves the Fermi level in the static crystal's bands, which is crude at 10²¹ per cm³. Phonon drag and polarons are left out, and whether the crystal can be so doped or so heated isn't calculated."], "caution": "Some of these results are doubtful; see the notes after them.", "values": {"seebeck_coefficient_microvolt_per_K": null}, "structure": {"cell": {"a": 4.741, "c": 11.179}, "sites": [["Ba", "2a", 0, 0, 0], ["Cd", "4d", 0, 0.5, 0.25], ["Ge", "4e", 0, 0, 0.386]], "relaxed_in": "r²SCAN", "starting_structure": "a measured one from the Crystallography Open Database"}, "ground_state": {"method": "r²SCAN", "program": "dft", "energy_above_hull_meV_per_atom": 0, "magnetic_order": "none"}, "notes_on_the_results": {"notes": ["The interpolation misses further points by about 14 meV, which is more than our check allows. So the figures are only a guide, and aren't counted as this crystal's values.", "The bands are r²SCAN's, corrected by a fit to HSE06's own levels at 96 k-points. Near the edges the fit misses a point that is left out of it by about 14 meV, on average.", "The bands have an overlap of 1.03 eV, against an overlap of 0.90 eV in r²SCAN with spin–orbit coupling. A narrow gap or an overlap can change much with the method, and these results with it. HSE06 was made self-consistent on a thin k-mesh, which can widen a narrow gap by about 0.05 eV.", "Within 0.3 eV of their top, the valence bands have maxima at a point near k = (0.33, 0, 0.95) (4 valleys) and at a point near k = (0, 0, 0.71) (2 valleys, 0.22 eV lower). Here k is in the reciprocal axes of the conventional cell. Valleys with a barrier of under 15 meV between them count as one.", "BoltzTraP2 interpolated the bands from 717 k-points that symmetry leaves distinct, and misses further points in and around the overlap by about 14 meV.", "If the real crystal has a gap, even HSE06 may leave it too narrow or closed, since the structure was relaxed without one, which can move the bonds that set it.", "The undoped crystal's own electrons and holes change the coefficient by 10 μV/K or more up to 10²¹ per cm³ at 300 K, up to 10²¹ at 600 K and up to 10²¹ at 900 K, and the second set's often at heavier doping and lower temperature too. Those values, of which some even have their sign reversed, hang on the overlap, and on giving electrons and holes the same relaxation time.", "The undoped values hang on the overlap, and the coefficient above all on the assumption that electrons and holes have the same relaxation time. At 900 K the two sets disagree even in its sign, so the bands alone don't settle it.", "The highest power factor is sought among the dopings of 10¹⁷ to 10²¹ per cm³ that give the coefficient the carriers' own sign, and leave the Fermi level within 0.5 eV of the overlap. At 900 K it is still rising at one of those limits. At 300, 600 and 900 K its coefficient is under 100 μV/K in size, so the carriers' own conduction of heat would leave a poor thermoelectric."]}, "run_times": {"this_property": ["r²SCAN+SOC single point with band energies, 10 runs (5 atoms, 400 k-points): from 9 s (bands at 8 k-points) to 24 s (bands at 98 k-points) on 16 vCPUs (Intel Xeon), summing to 2.9 min.", "Gaussian-process model of a hybrid's correction to the bands, 5 runs: 2 s each on 4 vCPUs (AMD EPYC), summing to 10 s.", "HSE06+SOC single point with band energies, 4 runs (5 atoms, 32 k-points, light settings): from 55 s (bands at 20 k-points) to 92 s (bands at 28 k-points) on 16 vCPUs (Intel Xeon), summing to 4.8 min.", "BoltzTraP2, band interpolation and Boltzmann transport (5 atoms, 6 bands, 717 irreducible k-points): 21 s on 4 vCPUs (AMD EPYC).", "BoltzTraP2, band interpolation and search for valleys (5 atoms, 6 bands, 717 irreducible k-points): 21 s on 4 vCPUs (AMD EPYC).", "Together these used 2.1 vCPU-hours."]}}